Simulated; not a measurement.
{"formula": "WO2Cl2", "space_group": "Pmc2_1", "property": "point defect", "of": {"defect": "Se on Cl's site"}, "method": {"name": "HSE06 supercell at one k-point, with the atoms held where r²SCAN+rVV10 left them after a search in PBEsol, and corrected for its size", "program": "VASP 6.6.1, with our DFT code for the band gap and the permittivities, and pydefect 0.10.1 for the correction"}, "notes": ["Charges from +3 to −1 were calculated, in a supercell of 50 atoms whose images lie 10.9 Å apart. There, at one mean-value k-point, away from Γ, VASP relaxed 17 defect structures with PBEsol, and then, with r²SCAN+rVV10, the best at each charge that the defect held. A relaxation stops, often at its first step in the second functional, once it is predicted to gain under 4 meV more in the first or 8 meV in the second, and that gain is counted. One that runs out of steps may have up to 50 meV left. The size correction (after Kumagai and Oba) uses a static permittivity of 3.9 to 8.9 by axis.", "The remaining notes are on the crystal's structure and ground state.", "The gap in r²SCAN+rVV10 is typically 20 to 30% too narrow, by our tests."], "caution": "Some of these results are doubtful; see the notes after them.", "values": {"host_band_gap_eV": 3.2, "stable_charges": [3, 2, 1, 0, -1], "further_charges_may_be_stable": true, "transition_levels": [{"charges": "+3/+2", "above_valence_band_eV": 1.29, "below_conduction_band_eV": 1.9}, {"charges": "+2/+1", "above_valence_band_eV": 1.3, "below_conduction_band_eV": 1.9}, {"charges": "+1/0", "above_valence_band_eV": 2.21, "below_conduction_band_eV": 0.98}, {"charges": "0/-1", "above_valence_band_eV": 2.37, "below_conduction_band_eV": 0.83}]}, "structure": {"cell": {"a": 7.978, "b": 3.865, "c": 7.623}, "sites": [["W", "2a", 0, 0.0554, 0], ["O", "2a", 0, 0.0071, 0.2308], ["O", "2a", 0, 0.4925, 0.483], ["Cl", "4c", 0.2838, 0.0165, 0.4664]], "relaxed_in": "r²SCAN+rVV10", "starting_structure": "a calculated one from the Materials Project"}, "ground_state": {"method": "r²SCAN+rVV10", "program": "our DFT code", "energy_above_hull_meV_per_atom": 17, "magnetic_order": "none"}, "notes_on_the_results": {"notes": ["VASP then ran HSE06 on five of the defect's structures and on the perfect cell, with the atoms held. Those are the states that were stable in r²SCAN or might become so, and the hybrid hasn't tested any other charge. The valence-band top is the perfect cell's highest level, moved by r²SCAN's step from its k-point to the true top, and the gap of 3.2 eV is HSE06's by our DFT code. These values leave out spin–orbit coupling, which narrows the ground state's gap by 0.07 eV.", "As the Fermi level rises through the gap, the defect's charge goes from +3 to +2, then +1, then 0, then −1. (+3/+2) lies 1.29 eV above the valence-band top and 1.90 eV below the conduction-band bottom. (+2/+1) lies 1.30 eV above the valence-band top and 1.90 eV below the conduction-band bottom. (+1/0) lies 2.21 eV above the valence-band top and 0.98 eV below the conduction-band bottom. (0/−1) lies 2.37 eV above the valence-band top and 0.83 eV below the conduction-band bottom.", "Counting from the valence-band top, the study from r²SCAN+rVV10's energies, in the same gap, has (+3/+2) at 1.14 eV; (+2/+1) at 1.29 eV; (+1/0) at 2.09 eV; (0/−1) at 2.28 eV.", "At a charge of −1, it has 1 W at 2.29 Å, where Cl had 1 W at 2.30 Å. At a charge of 0, with one unpaired electron and 69% of the atoms' spin on one Se, it has 1 W at 2.47 Å and 1 O at 2.95 Å, where Cl had 1 W at 2.30 Å and 1 O at 2.92 Å. At a charge of +1, it has 1 Cl at 2.21 Å and 1 W at 2.60 Å, where Cl had 1 W at 2.30 Å, and lies 0.6 Å off the site, and one Cl atom has moved 1.1 Å towards the defect's site. At a charge of +2, with one unpaired electron and 63% of the atoms' spin on one Se, it has 1 Cl at 2.12 Å, where Cl had 1 W at 2.30 Å (of which 1 W is now 2.75 Å away), and lies 0.3 Å off the site, and one Cl atom has moved 1.7 Å towards the defect's site. At a charge of +3, it has 2 Cl at 2.13 to 2.18 Å, where Cl had 1 W at 2.30 Å (of which 1 W is now 2.87 Å away), and lies 0.5 Å off the site, and one Cl atom has moved 1.9 Å towards the defect's site.", "At a charge of +3 and +1 at least one starting structure didn't settle, or rearranged the whole cell, and is left out.", "No charge more positive than +3 was calculated, though it may reach one, so a level may be missing. Only the nearest neighbours are listed, so longer bonds may be left out.", "The charges +2 and 0 are stable by 0.08 eV at most, which is within this method's error, so they may not all be stable. In such a compound of W, HSE06's gap may be too wide as well as too narrow, and the levels' depths err with it.", "The remaining notes are on the crystal's structure and ground state.", "The crystal lies 17 meV per atom above another structure of this formula, one from our own calculations in space group Cc."], "on_the_method": {"known_error": "Only two deep acceptors' levels were checked, which were 0.06 and 0.13 eV deeper than measured."}}, "run_times": {"this_property": ["Our DFT code, r²SCAN single point, 2 runs (10 atoms): 11 s (40 k-points) and 18 s (160 k-points) on 4 vCPUs (AMD EPYC).", "Our DFT code, r²SCAN single point with band energies, 2 runs (10 atoms, 40 k-points): 12 s (bands at 20 k-points) and 24 s (bands at 69 k-points) on 4 vCPUs (AMD EPYC).", "Our DFT code, HSE06 single point with band energies (10 atoms, 54 k-points, bands at 4 k-points): 63 s on 16 vCPUs (AMD EPYC).", "Our DFT code, r²SCAN single point with band energies (10 atoms, 108 k-points, bands at 4 k-points): 10 s on 4 vCPUs (AMD EPYC).", "Our DFT code, r²SCAN DFPT Γ-point phonons, permittivity and Born charges with their ground state (10 atoms, 72 k-points, further k-points of its own for the field's response): 33 s on 16 vCPUs (AMD EPYC).", "pydefect, finite-size charge corrections, 22 runs: 2 to 3 s each on 4 vCPUs, summing to 55 s.", "Its runs, timed or not, include those on the perfect crystal, and the semilocal search for the defect's structures."]}}